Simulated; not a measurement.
{"formula": "ZrTiIr2Bi2", "space_group": "Pm", "property": "band gap", "method": {"name": "HSE06, without phonons or spin–orbit coupling, but for the values that name the coupling", "program": "dft", "known_error": "In our tests on nine compounds of Pd, Pt or Ir without moments, none an oxide, fluoride or chloride, HSE06 missed the measured gap by 0.3 eV on average, either way."}, "notes": ["In our tests on eight semiconductors of Ru or Ir, HSE06's gaps were 0.3 eV wider than measured on average, and r²SCAN's were the nearer in six.", "The change that spin–orbit coupling makes to the gap is from HSE06 made self-consistent with it."], "caution": "The crystal's structure or ground state is in some doubt; see the notes after the results.", "values": {"band_gap_eV": 1.1, "gap_type": "direct", "valence_top_at": "Γ", "conduction_bottom_at": "Γ", "least_direct_gap_eV": 1.1, "band_gap_with_spin_orbit_eV": 1.01, "least_direct_gap_with_spin_orbit_eV": 1.01}, "structure": {"cell": {"a": 8.989, "b": 4.499, "c": 13.483, "beta": 109.46}, "sites": [["Zr", "1a", 0, 0, 0], ["Zr", "1a", 0.2502, 0, 0.501], ["Zr", "1a", 0.5015, 0, 0], ["Zr", "1b", 0.3767, 0.5, 0.2512], ["Ti", "1a", 0.7536, 0, 0.5036], ["Ti", "1b", 0.1247, 0.5, 0.75], ["Ti", "1b", 0.6269, 0.5, 0.75], ["Ti", "1b", 0.8771, 0.5, 0.2538], ["Ir", "1a", 0.0608, 0, 0.6283], ["Ir", "1a", 0.3147, 0, 0.1255], ["Ir", "1a", 0.5683, 0, 0.6267], ["Ir", "1a", 0.8142, 0, 0.1296], ["Ir", "1b", 0.1828, 0.5, 0.3753], ["Ir", "1b", 0.4378, 0.5, 0.8705], ["Ir", "1b", 0.6947, 0.5, 0.3798], ["Ir", "1b", 0.9348, 0.5, 0.8715], ["Bi", "1a", 0.1233, 0, 0.2509], ["Bi", "1a", 0.3757, 0, 0.7486], ["Bi", "1a", 0.6315, 0, 0.2556], ["Bi", "1a", 0.8749, 0, 0.7498], ["Bi", "1b", 0.2494, 0.5, 0.9965], ["Bi", "1b", 0.5049, 0.5, 0.5027], ["Bi", "1b", 0.751, 0.5, 0.0014], ["Bi", "1b", 0.9999, 0.5, 0.5044]], "relaxed_in": "r²SCAN", "starting_structure": "a calculated one from the Open Quantum Materials Database"}, "ground_state": {"method": "r²SCAN", "program": "dft", "energy_above_hull_meV_per_atom": 48, "band_gap_eV": 0.74, "band_gap_with_spin_orbit_eV": 0.64, "magnetic_order": "none"}, "notes_on_the_results": {"notes": ["The coupling changes the ground state's gap by at most a third, and on average narrows its direct gaps by under a third of the least one, so the bands are taken not to be inverted by it.", "The remaining notes are on the crystal's structure and ground state.", "The ground state's band edges weren't searched for again with spin–orbit coupling, so its gap with that may be too wide."]}, "run_times": {"this_property": ["HSE06 single point with band energies (24 atoms, 30 k-points, bands at 5 k-points): 2.4 min on 32 vCPUs (Intel Xeon).", "HSE06 single point with band energies, 2 runs (24 atoms): 85 s (8 k-points, bands at 4 k-points) and 2.6 min (18 k-points, bands at 5 k-points) on 16 vCPUs (Intel Xeon).", "HSE06+SOC single point (24 atoms, 18 k-points): 10 min on 32 vCPUs (Intel Xeon).", "Together these used 7.9 vCPU-hours."]}}